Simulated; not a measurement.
{"formula": "CoInZrS3", "space_group": "Cmcm", "property": "relaxed structure and formation energy", "method": {"name": "r²SCAN", "program": "dft", "known_error": "On compounds other than oxides and halides in our tests, it missed measured formation enthalpies by 0.06 eV per atom and volumes by 1.6% on average. Its competing phases and elements may have used any of our builds. Put on one zero, their energies agreed within 0.13 meV per atom in nine of ten, but about one magnetic run in fifty ended in another state."}, "notes": ["A learned potential took the relaxation's first steps, and DFT finished it. No distortion of lower symmetry was looked for, except any that an order of spins or orbitals brings, so the crystal may be unstable against one.", "The hull is built from a list of measured and predicted phases of these elements, in the same method. Most of those were relaxed by a learned potential and then loosely by DFT, which in a few left the potential's cell as it was.", "In our tests the cohesive energies of 22 transition metals missed by 0.4 eV per atom on average, and a compound carries its elements' errors in proportion.", "A label such as S1 counts that element's sites, in the structure's order.", "Our list of phases has no other structure of this formula, so none was compared.", "Its gap is called direct or indirect in the zone of the magnetic cell, which is twice as large as the crystal's primitive cell and folds its bands.", "r²SCAN's large moments can open a gap in a chalcogenide or pnictide of Fe, Co or Ni that is really a metal, as FeSe is, though a real gap may also be over twice as wide.", "r²SCAN can choose the wrong magnetic order, or give one to a crystal that really has none.", "r²SCAN puts the magnetic metals Cr, Fe and Co too low in energy beside many of their compounds, so this crystal's energy above the hull may be too high."], "structure": {"cell": {"a": 3.66, "b": 14.034, "c": 9.805}, "sites": [["Co", "4c", 0, 0.4535, 0.25], ["In", "4c", 0, 0.7319, 0.25], ["Zr", "4a", 0, 0, 0], ["S", "4c", 0, 0.0576, 0.25], ["S", "8f", 0, 0.3741, 0.0498]], "relaxed_in": "r²SCAN", "before_relaxation": {"source": "a calculated one from the Open Quantum Materials Database", "space_group": "Cmcm", "cell": {"a": 3.617, "b": 14.096, "c": 9.681}, "sites": [["Co", "4c", 0, 0.4676, 0.25], ["In", "4c", 0, 0.7466, 0.25], ["Zr", "4a", 0, 0, 0], ["S", "4c", 0, 0.0648, 0.25], ["S", "8f", 0, 0.374, 0.0603]]}}, "values": {"formation_energy_eV_per_atom": -1.082, "energy_above_hull_meV_per_atom": 50, "cohesive_energy_eV_per_atom": 4.7, "band_gap_eV": 0.55, "gap_is_direct": false, "least_direct_gap_eV": 0.65, "density_g_per_cm3": 4.76, "volume_Å3_per_atom": 20.98, "magnetic_order": "antiferromagnetic", "kind_of_order_is_decided_in_this_method": true, "net_moment_μB_per_formula_unit": 0.0, "dimensions_of_bonding": 3, "is_polar": false, "nearest_neighbours_Å": {"Co–S": 2.26, "Zr–S": 2.58, "In–S": 3.05}, "neighbours": {"Co": "4 S (2 at 2.26 and 2 at 2.34 Å) and 4 Zr at 3.13 Å [CoS₄ tetrahedron, angles 103 to 121°]", "In": "8 S (2 at 3.05, 2 at 3.29 and 4 at 3.34 Å), 2 Co at 3.61 Å and 2 In at 3.66 Å", "Zr": "6 S (2 at 2.58 and 4 at 2.59 Å), 4 Co at 3.13 Å and 2 Zr at 3.66 Å [ZrS₆ octahedron]", "S1": "2 Co at 2.34 Å (103° apart), 2 Zr at 2.58 Å and 2 In at 3.05 Å", "S2": "1 Co at 2.26 Å, 2 Zr at 2.59 Å and 3 In (1 at 3.29 and 2 at 3.34 Å)"}, "shortest_distances_of_other_pairs_Å": {"Co–Co": 3.66}, "lowest_mixture_of_other_formulas": [{"formula": "ZrS2", "space_group": "P-3m1", "share_of_atoms": 0.5, "formation_energy_eV_per_atom": -1.793, "structure_is_from": "the Materials Project"}, {"formula": "InS", "space_group": "P6_3/mmc", "share_of_atoms": 0.333, "formation_energy_eV_per_atom": -0.707, "structure_is_by_analogy": true}, {"formula": "Co", "share_of_atoms": 0.167}], "energy_above_that_mixture_meV_per_atom": 50}, "notes_on_the_results": {"notes": ["Through its 4 S, Co shares edges with 3 In and 4 Zr, and corners with 2 Co (Co–S–Co 103°) and 4 In. Through its 8 S, In shares faces with 2 In, edges with 3 Co, 4 In and 6 Zr, and corners with 4 Co and 4 Zr. Through its 6 S, Zr shares edges with 4 Co, 6 In and 2 Zr, and corners with 4 In and 2 Zr (Zr–S–Zr 144°).", "The formation energy is relative to ferromagnetic fcc Co (lower in r²SCAN than its usual form), tetragonal In, ω-Zr (lower in r²SCAN than its usual form) and orthorhombic S₈.", "The InS in the mixture lies 5 meV per atom below a measured form, which is in space group Pnnm (COD 1540925)."]}, "run_times": {"relaxation_and_ground_state": ["The learned potential PET-OMat, first guess at the structure, which DFT may not use (12 atoms): 19 s on 4 vCPUs (AMD EPYC).", "r²SCAN single point, 2 runs (12 atoms): 13 s (180 k-points, light settings) and 18 s (40 k-points, spin-polarised) on 4 vCPUs (AMD EPYC).", "r²SCAN single point, 17 runs (spin-polarised, light settings): from 8 s (12 atoms, 192 k-points) to 56 s (48 atoms, 48 k-points) on 16 vCPUs (AMD EPYC), summing to 6.1 min.", "r²SCAN relaxation, 4 runs (spin-polarised): from 26 s (12 atoms, 432 k-points, 2 steps) to 46 s (24 atoms, 45 k-points, 6 steps) on 16 vCPUs, summing to 2.5 min.", "r²SCAN single point with band energies, 2 runs (24 atoms, 90 k-points, spin-polarised): 39 s (bands at 10 k-points) and 90 s (bands at 101 k-points) on 16 vCPUs (AMD EPYC).", "Together these used 2.9 vCPU-hours."]}}